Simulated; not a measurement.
{"film": "amorphous In–Ga–Zn oxide (In:Ga:Zn = 2:1:3)", "defect": "an oxygen vacancy", "method": "Plane-wave PAW DFT in VASP 6.6.1, with the potentials In_d, Ga_d_GW, Zn, O and H, at 450 eV, in a periodic amorphous cell of about 72 metal atoms, made self-consistent at the one k-point (¼, ¼, ¼). Each run begins with a rough one in PBEsol, which in a charged cell gives a BRMIX warning, as it starts from neutral atoms. Every run is a single point at a structure that r²SCAN relaxed in our DFT code, in a cell that a learned potential had quenched. A defect's structure is a minimum from a search about one site. It needn't be the lowest there, nor its charge the stable one. The cell has one defect for about 100 O, and a uniform background cancels any charge. Its O are matched to the perfect film's by the least movement, which also names any vacant site, and a distance from the defect is from the nearest of that site and its H. The O K edge is the absorption of X-rays by one O's 1s electron, in the dipole approximation, as the mean of three polarisations. The cell is made self-consistent, without spin, with a whole 1s electron or half of one taken from that O and from the cell, in the meta-GGA r²SCAN or LAK. With that density held, the empty levels are found at four special k-points. A line's energy is its level, plus the cost in total energy of the whole hole in the same functional, plus one constant for each method, which puts crystalline ZnO's highest peak at 537.6 eV, the median of seven published spectra, which span 1.1 eV. Lines are Gaussians, 1 eV wide at half height, and there are no vibrations or excitations of a second electron. Everything is for 528 to 548 eV. The edge is where the cross-section first reaches 0.25 Mb, the mean energy is weighted by it, and a peak is a maximum that stands out by 3% of the highest. An initial-state shift is the depth of r²SCAN's 1s level with no hole, less the mean in the perfect cell. For that, the levels of the half of the atoms that lie furthest from the defect are aligned with the perfect cell's. The O is the hydroxyl's, or at a vacancy the one within 4 Å whose level the vacancy changes most, up or down. It's compared with the O at the same site of the perfect film. A film's spectrum would be the mean over all its O. In, Ga and Zn count as bonded to O within 2.65, 2.35 and 2.5 Å, and to H within 2.45, 2.2 and 2.25, and H to O within 1.3.", "film's_making": "The film is modelled by 7 cubic, periodic and stoichiometric cells of 162 atoms, with no surface and no hydrogen of their own. A learned potential cooled each from a melt, at 10 K/ps from 1,900 to 700 K, at no pressure. 3 more of this film's cells were dropped for beginning to crystallise. r²SCAN relaxed the cells to zero pressure, though a cube keeps a shear stress of about 1 GPa, and aged them: it put a vacancy (neutral, and +2) or a proton at each O, or a hydride beside each metal atom, relaxed, undid that and relaxed again, and kept any form that was over 0.04 eV lower with no O–O or metal–metal bond. A wider search can still find lower ones. A sputtered or ALD film isn't made so, and its structure may differ.", "known_errors": "At three sites in r²SCAN with a whole hole, a 3×3×3 mesh in place of the four k-points changed the cross-section by 1% on average, and moved the edge and peaks by at most 0.1 eV, though a faint peak can come or go. No larger cell was tried, and no second code has repeated a spectrum.", "lab_check": "Six measured peaks of crystalline β-Ga₂O₃, In₂O₃ and Mg(OH)₂ were compared with our nearest ones. On the scale that we had fixed beforehand, from the highest peaks of ZnO and MgO, r²SCAN's with a whole hole were 1.0 eV off on average, or 30% of the peaks' spacing, which misses our bar of 15%. That matched different peaks of MgO, so after seeing the spectra we set the scale here on ZnO alone. On it the miss is 0.5 eV (15%) with a whole hole in either functional, which is no fresh test. Half a hole does as well on the oxides, but gives no separate first peak in the hydroxide. The heights weren't checked, and we found no measured spectrum of a film like these or of a defect.", "series": "O K edges: oxygen vacancies in amorphous In–Ga–Zn oxide (In:Ga:Zn = 2:1:3)", "cell": {"name": "cell 5, site 73", "atoms_with_no_defect": "In24 Ga12 Zn36 O90", "side_Å": 12.71, "film's_density_g/cm³": 6.06}, "charge": "0", "metals_about_the_vacant_site_in_the_perfect_film": "In3Zn", "atoms_within_4_Å_of_the_defect_or_described_below,_by_their_numbers_in_this_cell,_xyz_in_Å": "the vacant site: 0.00 0.00 0.00; Zn 70: -1.43 -0.27 1.20; In 21: 0.64 -1.70 -0.67; In 8: 1.64 0.85 0.97; In 13: -0.34 0.96 -2.10; O 116: 0.67 -0.81 -2.68; O 100: -1.48 2.38 -0.74; O 89: 0.53 2.68 0.97; O 91: 0.13 -2.72 1.19; O 85: 2.97 -0.16 -0.22; O 74: -0.78 -0.51 2.99; O 99: -2.59 -1.72 0.54; O 72: -2.68 1.30 1.27; O 109: 1.68 1.94 -2.01; O 81: -2.45 0.21 -2.16; O 148: -1.06 -2.72 -1.53; Ga 30: -1.33 2.72 1.40; O 127: 1.87 0.03 2.88; Zn 61: 0.73 -1.83 2.87; Zn 55: -2.72 -1.62 -1.48; Zn 59: 0.84 3.35 -0.92; O 107: 2.39 -2.63 -1.39; Ga 25: -1.63 -3.26 1.13; In 17: -3.51 1.57 -0.83; Zn 58: 3.49 1.16 -1.53", "about_this_form": ["In r²SCAN this form's highest filled level lies 0.3 to 0.7 eV under the conduction edge. "], "O": "atom 116", "is": "the most changed O within 4 Å", "neighbours_(and_how_many_O_each_metal_has)": "Zn at 2.00 Å (4 O), In at 2.12 Å (5 O), In at 2.20 Å (4 O), Zn at 2.27 Å (5 O)", "from_the_defect_Å": 2.88, "in_the_perfect_film": "Zn at 1.99 Å (4 O), In at 2.15 Å (6 O), In at 2.19 Å (5 O), Zn at 2.23 Å (5 O)", "moved_from_there_Å": 0.08, "initial-state_shift_in_r²SCAN_eV": -0.22, "of_which_the_change_from_the_perfect_film_eV": 0.22, "absorption_in_the_perfect_film": {"cross-section_in_Mb_at_every_0.5_eV_from_528_eV": {"r²SCAN, whole hole": "0.00 0.00 0.00 0.00 0.01 0.04 0.09 0.23 0.48 0.71 0.82 0.81 0.77 0.75 0.68 0.61 0.61 0.75 0.94 1.04 0.97 0.81 0.74 0.74 0.66 0.52 0.44 0.41 0.34 0.28 0.27 0.26 0.26 0.27 0.29 0.30 0.30 0.29 0.27 0.27 0.29", "r²SCAN, half a hole": "0.00 0.00 0.00 0.01 0.04 0.08 0.17 0.32 0.51 0.67 0.75 0.79 0.85 0.81 0.69 0.60 0.66 0.90 1.09 1.17 1.11 1.01 1.03 1.04 0.91 0.73 0.64 0.52 0.41 0.37 0.34 0.32 0.32 0.34 0.35 0.35 0.35 0.32 0.30 0.31 0.33", "LAK, whole hole": "0.00 0.00 0.00 0.00 0.01 0.04 0.10 0.25 0.49 0.69 0.81 0.80 0.75 0.73 0.66 0.60 0.59 0.73 0.93 1.02 0.95 0.77 0.70 0.71 0.64 0.51 0.42 0.39 0.33 0.27 0.26 0.26 0.26 0.27 0.28 0.30 0.30 0.28 0.26 0.27 0.29"}, "peaks_in_eV_(and_Mb)": {"r²SCAN, whole hole": "533.2 (0.83), 537.5 (1.04), 545.8 (0.30)", "r²SCAN, half a hole": "534.1 (0.86), 537.5 (1.17), 539.3 (1.05)", "LAK, whole hole": "533.2 (0.82), 537.5 (1.02), 545.7 (0.30)"}, "edge_eV": {"r²SCAN, whole hole": 531.54, "r²SCAN, half a hole": 531.29, "LAK, whole hole": 531.5}, "mean_energy_eV": {"r²SCAN, whole hole": 538.1, "r²SCAN, half a hole": 538.32, "LAK, whole hole": 538.07}}, "absorption_with_the_defect": {"cross-section_in_Mb_at_every_0.5_eV_from_528_eV": {"r²SCAN, whole hole": "0.00 0.00 0.00 0.01 0.04 0.17 0.39 0.52 0.51 0.48 0.56 0.69 0.73 0.65 0.56 0.55 0.62 0.75 0.86 0.87 0.80 0.77 0.80 0.79 0.69 0.55 0.47 0.42 0.35 0.30 0.29 0.28 0.28 0.28 0.29 0.30 0.32 0.32 0.29 0.29 0.32", "r²SCAN, half a hole": "0.00 0.00 0.01 0.05 0.14 0.36 0.57 0.59 0.51 0.51 0.61 0.74 0.78 0.67 0.59 0.60 0.71 0.89 0.99 0.98 0.92 0.94 1.01 1.00 0.90 0.75 0.64 0.51 0.41 0.38 0.36 0.35 0.34 0.34 0.35 0.37 0.37 0.33 0.31 0.34 0.37", "LAK, whole hole": "0.00 0.00 0.00 0.01 0.05 0.19 0.39 0.51 0.49 0.48 0.58 0.69 0.69 0.62 0.53 0.53 0.60 0.73 0.85 0.85 0.78 0.74 0.77 0.77 0.66 0.54 0.45 0.40 0.34 0.29 0.28 0.28 0.28 0.28 0.29 0.30 0.32 0.30 0.28 0.29 0.32"}, "peaks_in_eV_(and_Mb)": {"r²SCAN, whole hole": "531.7 (0.53), 533.9 (0.73), 537.2 (0.88), 539.2 (0.81), 546.1 (0.33)", "r²SCAN, half a hole": "531.3 (0.60), 533.8 (0.79), 537.2 (0.99), 539.2 (1.02), 545.7 (0.38)", "LAK, whole hole": "531.6 (0.52), 533.7 (0.71), 537.2 (0.86), 539.2 (0.78), 546.0 (0.32)"}, "edge_eV": {"r²SCAN, whole hole": 530.68, "r²SCAN, half a hole": 530.27, "LAK, whole hole": 530.65}, "mean_energy_eV": {"r²SCAN, whole hole": 538.15, "r²SCAN, half a hole": 538.16, "LAK, whole hole": 538.13}}, "change_from_the_perfect_film_eV": {"edge": {"r²SCAN, whole hole": -0.86, "r²SCAN, half a hole": -1.02, "LAK, whole hole": -0.84}, "mean energy": {"r²SCAN, whole hole": 0.05, "r²SCAN, half a hole": -0.17, "LAK, whole hole": 0.06}}, "run_times": ["r²SCAN ground state, with core levels and field gradients, in VASP, 2 runs (161 to 162 atoms): 592 to 600 s each on 16 vCPUs (AMD EPYC).", "r²SCAN single point with a core hole, and its absorption at that density, in VASP, 2 runs (161 to 162 atoms): 2,047 to 2,140 s each on 16 vCPUs (AMD EPYC, Intel Xeon).", "r²SCAN single point with half a core hole, and its absorption at that density, in VASP, 2 runs (161 to 162 atoms): 1,818 to 2,658 s each on 16 vCPUs (AMD EPYC, Intel Xeon).", "LAK single point with a core hole, and its absorption at that density, in VASP, 2 runs (161 to 162 atoms): 2,613 to 2,953 s each on 16 vCPUs (AMD EPYC).", "LAK ground state, with core levels and field gradients, in VASP, 2 runs (161 to 162 atoms): 752 to 900 s each on 16 vCPUs (AMD EPYC)."]}